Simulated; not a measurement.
{"formula": "Sr2HfO4", "space_group": "I4_1/acd", "property": "effective masses", "method": {"name": "r²SCAN without spin–orbit coupling or phonons, as the bare bands' conductivity masses, averaged over each edge's carriers at 300 K", "program": "The DFT code and BoltzTraP2 26.3.1", "known_error": "We have no test on bands as narrow as its holes', whose masses depend strongly on the functional, and whose real carriers often hop as small polarons, while in our tests the electrons' masses of 12 semiconductors were 8% off HSE06's."}, "notes": ["A carrier's mass is the harmonic mean over directions.", "The distance to the next band is the least at one k-point, among the states within 0.1 eV of the edge.", "Coordinates of k are in the reciprocal axes of the conventional cell.", "The remaining notes are on the crystal's structure and ground state.", "The gap in r²SCAN is typically 20 to 30% too narrow, by our tests."], "caution": "Some of these results are doubtful; see the notes after them.", "structure": {"origin_choice": 2, "cell": {"a": 5.707, "c": 26.05}, "sites": [["Sr", "16d", 0, 0.25, 0.0498], ["Hf", "8a", 0, 0.25, 0.375], ["O", "16d", 0, 0.25, 0.2941], ["O", "16f", 0.2019, 0.4519, 0.125]], "relaxed_in": "r²SCAN", "starting_structure": "a calculated one from the Alexandria database"}, "values": {"electron_mass_mₑ": 0.43, "electron_masses_by_direction_mₑ": {"in the ab plane": 0.39, "along c": 0.57}, "electron_density_of_states_mass_mₑ": 0.43, "effective_density_of_conduction_states_at_300_K_per_cm3": 7.1e+18, "conduction_bottom_at": "Γ", "distance_to_the_next_conduction_band_eV": 0.1, "hole_mass_mₑ": 4.4, "hole_masses_by_direction_mₑ": {"in the ab plane": 7.4, "along c": 2.5}, "hole_density_of_states_mass_mₑ": 10, "effective_density_of_valence_states_at_300_K_per_cm3": 8.1e+20, "valence_top_at": "Γ", "distance_to_the_next_valence_band_eV": 0.0}, "ground_state": {"method": "r²SCAN", "program": "dft", "energy_above_hull_meV_per_atom": 18, "magnetic_order": "none"}, "notes_on_the_results": {"notes": ["HSE06 puts the valence top at zone-boundary point k = (0, 0, 1), so the holes' masses may differ from these.", "The remaining notes are on the crystal's structure and ground state.", "Another structure of this formula, one from the Materials Project in space group P4_2/ncm, lies 6 meV per atom below the crystal."]}, "run_times": {"this_property": ["r²SCAN single point with band energies, 6 runs (28 atoms, 25 k-points): from 9 s (bands at 21 k-points) to 66 s (bands at 320 k-points) on 16 vCPUs (AMD EPYC), summing to 3.4 min.", "r²SCAN single point with band energies (28 atoms, 25 k-points, bands at 1 k-point): 11 s on 4 vCPUs (AMD EPYC).", "BoltzTraP2, band interpolation and Boltzmann transport (28 atoms, 18 bands, 607 irreducible k-points): 12 s on 4 vCPUs (AMD EPYC).", "Together these used 56 vCPU-minutes."]}}